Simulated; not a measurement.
{"formula": "Rb4AgAuSb2", "space_group": "C2/m", "property": "Bader charges", "method": {"name": "r²SCAN+rVV10, with Bader's analysis of the density", "program": "our DFT code", "known_error": "In our tests on over 100 crystals, our DFT code's and VASP's mean charges of an element differed by 0.01 e in the median, and by about 0.3 e at most, in perchlorates, where our DFT code's match a calculation with all the electrons."}, "notes": ["A Bader charge is not an oxidation state: in a salt it's usually smaller, and in an alloy it also counts how the atoms share the space.", "Our own script averages the atoms' charges, and gives any maximum of the density on a bond between two like atoms of a non-metal or metalloid to those atoms.", "The values leave out spin–orbit coupling.", "The remaining notes are on the crystal's structure and ground state.", "The gap in r²SCAN+rVV10 is typically 20 to 30% too narrow, by our tests."], "values": {"mean_charges_e": {"Rb": 0.73, "Ag": -0.3, "Au": -0.73, "Sb": -0.94}, "mean_basin_volumes_Å3": {"Rb": 31.0, "Ag": 33.3, "Au": 37.7, "Sb": 48.5}}, "structure": {"cell": {"a": 8.196, "b": 10.88, "c": 6.551, "beta": 90.51}, "sites": [["Rb", "8j", 0.1587, 0.3308, 0.7459], ["Ag", "2a", 0, 0, 0], ["Au", "2c", 0, 0, 0.5], ["Sb", "4i", 0.258, 0, 0.7504]], "relaxed_in": "r²SCAN+rVV10", "starting_structure": "a calculated one from the Open Quantum Materials Database"}, "ground_state": {"method": "r²SCAN+rVV10", "program": "our DFT code", "energy_above_hull_meV_per_atom": 0, "magnetic_order": "none"}, "run_times": {"this_property": ["Our DFT code, r²SCAN+rVV10 single point with Bader charges (8 atoms, 144 k-points): 41 s on 4 vCPUs (Intel Xeon)."]}}